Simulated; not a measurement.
{"formula": "RuSb2", "space_group": "Pnnm", "property": "point defect", "of": {"defect": "Se on Sb's site"}, "method": {"name": "HSE06 supercell at one k-point, with the atoms held where r²SCAN left them after a search in PBEsol, and corrected for its size", "program": "VASP 6.6.1, with our DFT code for the band gap and the permittivities, and pydefect 0.10.1 for the correction", "known_error": "Twenty donors' levels were 0.13 eV from measured ones on average, but the eight deeper than 0.1 eV were 0.3 off and the worst 1.2."}, "notes": ["Charges from +1 to −1 were calculated, in a supercell of 48 atoms whose images lie 11.1 Å apart. There, at one mean-value k-point, away from Γ, VASP relaxed eleven defect structures with PBEsol, and then, with r²SCAN, the best at each charge that the defect held. A relaxation stops, often at its first step in the second functional, once it is predicted to gain under 4 meV more in the first or 8 meV in the second, and that gain is counted. One that runs out of steps may have up to 50 meV left. The size correction (after Kumagai and Oba) uses a static permittivity of 31 to 36 by axis.", "Only the nearest neighbours are listed, so longer bonds may be left out."], "caution": "Some of these results are doubtful; see the notes after them.", "values": {"host_band_gap_eV": 0.49, "stable_charges": [1, 0], "further_charges_may_be_stable": true, "transition_levels": [{"charges": "+1/0", "above_valence_band_eV": null, "below_conduction_band_eV": null}]}, "structure": {"cell": {"a": 5.979, "b": 6.714, "c": 3.214}, "sites": [["Ru", "2a", 0, 0, 0], ["Sb", "4g", 0.1825, 0.3588, 0]], "relaxed_in": "r²SCAN", "starting_structure": "a measured one from the Crystallography Open Database"}, "ground_state": {"method": "r²SCAN", "program": "our DFT code", "energy_above_hull_meV_per_atom": 0, "magnetic_order": "none"}, "notes_on_the_results": {"notes": ["VASP then ran HSE06 on two of the defect's structures and on the perfect cell, with the atoms held. Those are the states that were stable in r²SCAN or might become so, and the hybrid hasn't tested any other charge. The valence-band top is the perfect cell's highest level, moved by r²SCAN's step from its k-point to the true top, and the gap of 0.5 eV is HSE06's by our DFT code. These values leave out spin–orbit coupling, which widens the ground state's gap by 0.03 eV.", "As the Fermi level rises through the gap, the defect's charge goes from +1 to 0. (+1/0) isn't settled: at a charge of 0, not every starting structure settled in the search for a distortion that traps its electron. It isn't known whether the defect can turn negative.", "Counting from the valence-band top, the study from r²SCAN's energies, in the same gap, has (+1/0) not settled.", "At a charge of +1, it has 3 Ru at 2.53 to 2.64 Å and 3 Sb at 2.89 to 3.23 Å, where Sb had 3 Ru at 2.66 Å and 3 Sb at 2.89 to 3.21 Å.", "At a charge of −1 the extra electrons spread widely from each of the search's usual starting structures that settled in PBEsol, whose conduction band lies too low. A DX centre isn't ruled out.", "These further numbers aren't settled. By HSE06's own states, at +1 and 0, (+1/0) lies 0.05 eV inside the conduction band.", "The remaining notes are on the crystal's structure and ground state.", "In r²SCAN, a gap as narrow as this crystal's is often half the real one, or less."]}, "run_times": {"this_property": ["Our DFT code, r²SCAN single point (6 atoms, 72 k-points): 6 s on 4 vCPUs (AMD EPYC).", "Our DFT code, HSE06 single point with band energies, 3 runs (6 atoms, 108 k-points): from 66 s (bands at 7 k-points) to 93 s (bands at 9 k-points) on 16 vCPUs (AMD EPYC), summing to 4.0 min.", "Our DFT code, r²SCAN single point with band energies (6 atoms, 225 k-points, bands at 4 k-points): 10 s on 4 vCPUs (AMD EPYC).", "Our DFT code, r²SCAN DFPT Γ-point phonons, permittivity and Born charges with their ground state (6 atoms, 300 k-points, further k-points of its own for the field's response): 67 s on 16 vCPUs (AMD EPYC).", "pydefect, finite-size charge corrections, 11 runs: 2 to 3 s each on 4 vCPUs (AMD EPYC), summing to 29 s.", "Its runs, timed or not, include those on the perfect crystal, and the semilocal search for the defect's structures."]}}